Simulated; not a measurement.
{"film": "amorphous In–Ga–Zn oxide (In:Ga:Zn = 4:1:1)", "defect": "one H in an oxygen vacancy", "method": "Plane-wave PAW DFT in VASP 6.6.1, with the potentials In_d, Ga_d_GW, Zn, O and H, at 450 eV, in a periodic amorphous cell of about 72 metal atoms, made self-consistent at the one k-point (¼, ¼, ¼). Each run begins with a rough one in PBEsol, which in a charged cell gives a BRMIX warning, as it starts from neutral atoms. Every run is a single point at a structure that r²SCAN relaxed in our DFT code, in a cell that a learned potential had quenched. A defect's structure is a minimum from a search about one site. It needn't be the lowest there, nor its charge the stable one. The cell has one defect for about 100 O, and a uniform background cancels any charge. Its O are matched to the perfect film's by the least movement, which also names any vacant site, and a distance from the defect is from the nearest of that site and its H. r²SCAN and LAK are meta-GGAs, and HSE06 is a screened hybrid. A shift is a core electron's binding energy, as XPS sees it, less its element's mean in the perfect cell. An initial-state shift has no hole, and is that of the depth of r²SCAN's 1s level, for the metals too. A shift with the hole comes from the cost in total energy of taking an electron from one atom's O 1s, In 3d, Ga 2p or Zn 2p shell and out of the cell, while the valence electrons relax, without spin, and the atoms and the other core electrons are held. That cost less the 1s level's depth is set against its mean over eight O, or two atoms of that metal, drawn at random from the perfect cell, and the difference is added to the initial-state shift. A defect's cell is aligned with the perfect one on the levels of the half of the atoms that lie furthest from the defect. The atoms described are any hydroxyl's O, the nearest metal to any H on metal and, where electrons are trapped, the nearby metal or pair of metals whose spheres gain most s electrons in r²SCAN. Beside an H, those must also match the metals that hold the electrons in our DFT code. If that leaves no O or no metal, the most changed one is added, which is that within 4 Å whose 1s level the defect moves most, up or down. In, Ga and Zn count as bonded to O within 2.65, 2.35 and 2.5 Å, and to H within 2.45, 2.2 and 2.25, and H to O within 1.3.", "film's_making": "The film is modelled by 7 cubic, periodic and stoichiometric cells of 174 atoms, with no surface and no hydrogen of their own. A learned potential cooled each from a melt, at 10 K/ps from 1,900 to 700 K, at no pressure. 1 more of this film's cells was dropped for beginning to crystallise. r²SCAN relaxed the cells to zero pressure, though a cube keeps a shear stress of about 1 GPa, and aged them: it put a vacancy (neutral, and +2) or a proton at each O, or a hydride beside each metal atom, relaxed, undid that and relaxed again, and kept any form that was over 0.04 eV lower with no O–O or metal–metal bond. A wider search can still find lower ones. A sputtered or ALD film isn't made so, and its structure may differ.", "known_errors": "An initial-state shift can have the wrong sign beside a defect: in our first 450 or so defects, r²SCAN's hole added 0.4 to 1.0 eV at a hydroxyl, and took 0.3 to 1.0 eV from a metal with trapped electrons, 0.2 ± 0.1 from a hydride's metal and 0.1 ± 0.2 from an O beside a vacancy. Beside a charged defect that was alone, with no free carriers, the shifts would be roughly 0.2 eV higher for each positive charge and lower for each negative one, which can be 100% of them, and that isn't added. The few drawn atoms leave the zero of the shifts with a hole unsure by about 0.04 eV, or 8% of a shift of 0.5 eV. In five defects' cells, a cutoff of 600 eV or four k-points moved r²SCAN's shifts by at most 0.01 eV, or 2% of their mean size. Between gases, such shifts were within about 5% of those of PySCF with all electrons, though each metal had only two or three gases. No larger cell was tried, and no second code has repeated a film.", "lab_check": "Against hydroxyls' measured O 1s shifts in eight crystalline hydroxides and oxyhydroxides, r²SCAN's were 14% (0.16 eV) off on average, mostly too small, which passes our bar of 25%. LAK's and HSE06's were 12% off. In amorphous InGaZnO₄, ZnGa₂O₄ and ZnAl₂O₄, seven separations of O 1s from a metal's line, less the same in that metal's own oxide, were 92% (0.23 eV) off in r²SCAN, which misses that bar, though the sources themselves scatter by 0.1 to 0.3 eV. The shifts of metal–metal bonds in GaSe and InSe had the right sign and were 33% too small, but are too few for a test. No shift at a vacancy or a hydride was checked.", "series": "XPS shifts: single H atoms in oxygen vacancies in amorphous In–Ga–Zn oxide (In:Ga:Zn = 4:1:1)", "cell": {"name": "cell 1, site 140, from a later search", "atoms_with_no_defect": "In48 Ga12 Zn12 O102", "side_Å": 13.16, "film's_density_g/cm³": 6.37}, "charge": "−1", "hydrogen_is": "H on metal", "metals_about_the_vacant_site_in_the_perfect_film": "InGa2", "atoms_within_4_Å_of_the_defect_or_described_below,_by_their_numbers_in_this_cell,_xyz_in_Å": "the vacant site: 1.10 -0.33 -0.96; H 173: 0.00 0.00 0.00; Ga 51: 0.25 1.49 -0.38; Ga 50: 0.80 -1.24 -2.25; In 5: 2.75 -0.57 -0.54; O 159: -1.04 -0.87 -2.08; O 158: 0.17 2.14 1.38; In 15: -2.24 -1.24 -0.33; O 111: 1.97 -0.81 1.54; O 169: 2.83 1.53 0.03; O 96: -1.46 2.14 -1.04; O 88: 0.98 2.30 -1.89; O 131: -2.60 0.36 1.20; O 114: -0.78 -2.78 0.60; O 115: 0.73 -3.10 -2.02; O 161: 1.22 -0.67 -4.02; Zn 71: -1.47 1.41 2.34; In 9: 0.82 -2.45 1.90; In 28: 1.52 0.95 2.66; In 17: -2.03 0.96 -2.72; O 97: 3.64 -2.85 -0.43; O 82: -3.53 0.24 -1.41; O 103: 4.91 -0.42 -1.03; O 139: 3.46 -2.34 -3.21; In 18: -3.31 2.06 0.05; O 125: -0.26 0.93 3.78; In 34: 2.77 3.29 -1.21", "about_this_form": ["In r²SCAN this form's highest filled level lies over the conduction edge or within 0.3 eV of it, so in a larger cell the band may take its electrons.", "Its H is bonded as at charge +1, and metals nearby trap the two further electrons. Except in Ga-rich films with no In, such forms nearly always lie over their site's form at +1 in HSE06, even with the Fermi level at the conduction edge."], "atoms": [{"line": "O 1s of atom 97", "is": "the most changed O within 4 Å", "neighbours_(and_how_many_O_each_metal_has)": "In at 2.11 Å (5 O), In at 2.21 Å (6 O), In at 2.36 Å (6 O), In at 2.45 Å (4 O)", "from_the_defect_Å": 3.62, "in_the_perfect_film": "In at 2.14 Å (5 O), In at 2.24 Å (6 O), In at 2.26 Å (6 O), In at 2.47 Å (6 O)", "moved_from_there_Å": 0.18, "initial-state_shift_in_r²SCAN_eV": -0.09, "of_which_the_change_from_the_perfect_film_eV": -0.27, "shift_with_the_hole_eV": {"r²SCAN": -0.44, "LAK": -0.43, "HSE06": -0.46}}, {"line": "Ga 2p of atom 51", "is": "the nearest metal to an H on metal", "neighbours": "O at 1.86, 1.88 and 1.94 Å; H at 1.55 Å; nearest metal In at 3.01 Å", "from_the_defect_Å": 1.55, "in_the_perfect_film": "O at 1.86, 1.87, 1.90, 2.05 and 2.20 Å; nearest metal In at 3.04 Å", "moved_from_there_Å": 0.47, "initial-state_shift_in_r²SCAN_eV": 0.14, "of_which_the_change_from_the_perfect_film_eV": 0.03, "shift_with_the_hole_eV": {"r²SCAN": -0.06, "LAK": -0.07, "HSE06": -0.1}}, {"line": "In 3d of atom 5", "is": "a metal with a share of the trapped electrons", "neighbours": "O at 2.18, 2.22, 2.24 and 2.45 Å; nearest metal Ga at 2.68 Å", "from_the_defect_Å": 1.72, "in_the_perfect_film": "O at 2.13, 2.13, 2.16, 2.18, 2.24 and 2.41 Å; nearest metal Ga at 3.12 Å", "moved_from_there_Å": 0.55, "s_electrons_gained_in_r²SCAN": 0.17, "initial-state_shift_in_r²SCAN_eV": 0.18, "of_which_the_change_from_the_perfect_film_eV": -0.01, "shift_with_the_hole_eV": {"r²SCAN": -0.33, "LAK": -0.3, "HSE06": -0.37}}, {"line": "Ga 2p of atom 50", "is": "a metal with a share of the trapped electrons", "neighbours": "O at 1.88, 1.88 and 1.90 Å; nearest metal In at 2.68 Å", "from_the_defect_Å": 1.61, "in_the_perfect_film": "O at 1.83, 1.85, 1.85 and 1.86 Å; nearest metal Ga at 3.13 Å", "moved_from_there_Å": 0.37, "s_electrons_gained_in_r²SCAN": 0.08, "initial-state_shift_in_r²SCAN_eV": -0.09, "of_which_the_change_from_the_perfect_film_eV": 0.07, "shift_with_the_hole_eV": {"r²SCAN": -0.56, "LAK": -0.66, "HSE06": -0.58}}], "other_atoms_within_4_Å": {"columns": "the atom (and its neighbours), its distance from the defect in Å, its initial-state shift in r²SCAN, and the change in that from the perfect film, in eV", "rows": ["O 159 (In2Ga, was In3Ga) 2.47 0.00 -0.21", "O 158 (In2GaZn) 2.55 0.29 -0.10", "In 15 (6 O) 2.58 0.57 -0.01", "O 111 (In3) 2.63 0.17 0.02", "O 169 (In3, was In3Ga) 2.73 -0.44 -0.19", "O 96 (In3Ga) 2.79 0.23 0.01", "O 88 (In2Ga) 2.79 -0.19 0.25", "O 131 (In3Zn) 2.89 0.60 -0.06", "O 114 (In3Zn) 2.95 0.85 -0.06", "O 115 (In2GaZn) 2.99 -0.24 -0.13", "O 161 (Ga2Zn) 3.08 0.09 -0.18", "Zn 71 (4 O) 3.10 0.33 -0.07", "In 9 (4 O) 3.21 0.38 -0.02", "In 28 (5 O) 3.21 0.06 0.08", "In 17 (5 O) 3.53 0.17 0.00", "O 82 (In4) 3.81 0.09 -0.04", "O 103 (In4) 3.81 0.32 -0.12", "O 139 (In2Ga) 3.83 -0.51 -0.18", "In 18 (6 O) 3.90 0.18 -0.12", "O 125 (In2Zn2) 3.90 0.11 -0.02", "In 34 (6 O) 3.99 0.02 0.09"]}, "initial-state_shifts_in_r²SCAN_of_the_cell's_101_O": {"mean_change_from_the_perfect_film_of_the_15_within_4_Å_eV": -0.09, "greatest_eV": {"here": 0.85, "at_the_same_sites_in_the_perfect_film": 0.9}, "number_over_+0.8_eV": {"here": 1, "at_the_same_sites_in_the_perfect_film": 1}}, "rough_addition_to_the_shifts_beside_the_defect_if_it_were_alone,_with_no_background_or_free_carriers,_as_a_point_charge_in_the_film's_calculated_static_permittivity_eV": -0.18, "mean_seconds_for_one_hole_on_16_vCPUs,_with_the_last_two_starting_from_r²SCAN's_orbitals": {"the start in PBEsol": 302, "r²SCAN": 453, "LAK": 635, "HSE06": 3113}, "run_times": ["r²SCAN ground state, with core levels and field gradients, in VASP, 2 runs (174 atoms): 475 to 649 s each on 16 vCPUs (AMD EPYC, Intel Xeon).", "single points with a core hole in r²SCAN, then LAK, then HSE06, in VASP, 4 runs (174 atoms): 4,028 to 5,127 s each on 16 vCPUs (AMD EPYC, Intel Xeon).", "LAK ground state, with core levels and field gradients, in VASP (174 atoms): 834 s on 16 vCPUs (Intel Xeon).", "HSE06 ground state, with core levels and field gradients, in VASP (174 atoms): 4,674 s on 16 vCPUs (AMD EPYC)."]}